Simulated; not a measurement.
{"material": "α-In₂Se₃ (fourfold side down) on α-In₂Se₃ (fourfold side up), antiparallel, under a vertical pressure of 1 GPa", "series": ["α-In₂Se₃ (fourfold side down) on α-In₂Se₃ (fourfold side up), antiparallel: the vertical pressure changes"], "method": "Plane-wave PAW DFT in VASP, with static nuclei and a dipole correction, for a free-standing stack. It's relaxed in r²SCAN+rVV10 at 380 eV and 9×9 k-points, and again in each of rev-vdW-DF2, optB86b-vdW and LDA, on that method's own lattice. The lattice is the lone layer's. HSE06-D3(BJ) gives single points on the r²SCAN+rVV10 structures, at 350 eV and 6×6 k-points. Levels are generalised Kohn–Sham ones, on the mesh and the lines of symmetry, or for HSE06 on its mesh and at the main method's edges and valleys. Spin–orbit coupling is left out unless it's named, and starts with spin were tried in r²SCAN+rVV10. Each layer's type of structure is assumed, and it may never have been made in that form. The whole upper layer is shifted along the cell's long diagonal, and at each shift only its mean place in the plane is held. Each stacking keeps its symmetry, which in the hollows is threefold. Barriers and stresses are read from a Fourier series through those energies and slopes. The pressure is a constant force on the outermost atoms, whose work the energies include. Real bilayers switch by moving their walls, so the barrier gives no coercive field. The FFT grids are set by hand, so that compared runs share them, and VASP warns wherever one is under its accurate size.", "definitions": "In the eclipsed stacking the facing anions lie over each other, and the hollow ones are a third and two thirds of the cell's long diagonal from it. A stacking's letters are its planes' sites from the bottom, with capitals for the anions and a space between layers. Two layers are parallel if the sites run the same way from the first plane of each to its second. The binding energy is against the layers alone on the same lattice, per area of one interface, and a spacing is between the facing planes of atoms. The potential's step is the electrostatic potential in the vacuum above less that below, and so is positive where the dipole points up. An electron's vacuum level is that much higher below than above. The polarisation is the dipole per area, which is ε₀ times the step. The moved electrons are those that cross the middle of a gap as the layers are put together.", "known_errors": ["Against measurements, r²SCAN+rVV10's mean absolute error, as a share of their mean, is 16% for the steps of BN's and four dichalcogenides' parallel stacks of 2 to 6 layers (chiefly Wang et al., arXiv:2108.07659, and Cao et al., arXiv:2407.20303; 14 values, mostly too low; 18% in changes between like cases, with 13 of 16 the right way; mark met); 2.8% for a BN bilayer's steps up to 1.7 GPa (arXiv:2609.30491; 5 values, mostly too high; 13% in changes between like cases, with 10 of 10 the right way; mark met); 6% for the splittings at K between the layers of WSe₂ (2 values; 36% in changes between like cases, with 1 of 1 the right way; mark met); 7% for bilayers' shear modes (10 values, mostly too low; 29% in changes between like cases, with 4 of 4 the right way; mark met); 6% for their breathing modes (7 values, mostly too low; 48% in changes between like cases, with 5 of 5 the right way; mark met); 51% for a shear wall's width in WS₂ (Weston et al., arXiv:1911.12664, who don't define it; 1 value, too high; mark missed); 0.3% for hexagonal layers' lattice constants, against their bulk crystals' (11 values, mostly too high; 2.2% in changes between like cases, with 53 of 53 the right way; mark met); 1.6% for the distances between layers' middles, against their bulk crystals' (13 values, mostly too high; 3.4% in changes between like cases, with 67 of 67 the right way; mark met). The marks are our own, and were set beforehand.", "Barriers and binding energies weren't checked against measurements. In an early sample of these bilayers, the bridge's energy differs from the RPA's by 6% (40 cases, and 30% at worst) in r²SCAN+rVV10, and by 77% (40 cases, mostly above, and 124% at worst) in HSE06-D3(BJ). Neither the RPA nor HSE06-D3(BJ) has its own spacings, on which that energy depends steeply.", "The LDA has no long-range dispersion. Its binding energies in an early sample of bilayers differ from r²SCAN+rVV10's by 34% (144 cases, mostly below, and 50% at worst).", "In an early sample, Quantum ESPRESSO differs from VASP by 7% (47 cases, mostly below, and at worst −9.9 against +1.9 mV) in the step, and 11% (56 cases, mostly below, and 18% at worst) in the bridge's energy. Each such percentage is the sum of the differences' sizes over the sum of the values'. A later case can differ by more than the sample's worst.", "A Janus layer's own step differs between the codes through Quantum ESPRESSO's potentials, which were made for PBE. In one MoSSe layer its step is 11% under VASP's with PseudoDojo's and 5% over with SG15's, while harder potentials move VASP's by under 2%.", "Band edges and gaps weren't checked against measurements. These methods' gaps, HSE06's included, are usually under a free layer's quasiparticle gap.", "Sliding needn't be the easiest way out of a hollow, since a layer of this type can also change into its β form. "], "doubts": ["Some of these results are doubtful; see the notes after them."], "layers_from_the_bottom": [{"layer": "α-In₂Se₃ (fourfold side up)", "structure": "of α-In₂Se₃'s type", "r²SCAN+rVV10": {"own_lattice_constant_A": 4.028, "strain_percent": 0.0, "size_of_its_own_step_V": 1.364}}, {"layer": "α-In₂Se₃ (fourfold side down)", "structure": "of α-In₂Se₃'s type", "r²SCAN+rVV10": {"own_lattice_constant_A": 4.028, "strain_percent": 0.0, "size_of_its_own_step_V": 1.364}}], "symmetry": "The two hollow stackings are each other's mirror images, with the same energy and opposite dipoles. So only the first is listed, and the bridge and the eclipsed stacking have no vertical dipole.", "lattice_constant_A": {"r²SCAN+rVV10": 4.028, "rev-vdW-DF2": 4.057, "optB86b-vdW": 4.047, "LDA": 3.982}, "stackings": {"first hollow": {"sites": "AcBbA BcCaB", "spacing_A": {"r²SCAN+rVV10": 2.953, "rev-vdW-DF2": 2.85, "optB86b-vdW": 2.849, "LDA": 2.735}, "potential's_step_mV": {"r²SCAN+rVV10": -2.7, "rev-vdW-DF2": -14.4, "optB86b-vdW": -14.4, "LDA": -18.0, "HSE06-D3(BJ)": -0.1}, "upward_force_left_on_the_upper_layer_eV_per_A_per_cell": {"HSE06-D3(BJ)": -0.109}, "electrons_moved_up_1e12_per_cm2": {"r²SCAN+rVV10": [0.53]}, "rise_of_the_mean_potential_at_the_atoms_between_the_layers_mV": {"r²SCAN+rVV10": -3.6, "rev-vdW-DF2": -14.6, "rev-vdW-DF2 with spin–orbit coupling": -14.5, "optB86b-vdW": -14.5, "LDA": -19.6, "HSE06": -0.4}, "shear_mode_of_rigid_layers_per_cm": {"r²SCAN+rVV10": 14.9, "rev-vdW-DF2": 15.1, "optB86b-vdW": 15.2, "LDA": 16.3}, "breathing_mode_of_rigid_layers_per_cm": {"r²SCAN+rVV10": 26.7, "rev-vdW-DF2": 26.8, "optB86b-vdW": 26.9, "LDA": 28.4}, "gap_eV": {"r²SCAN+rVV10": 0.933, "rev-vdW-DF2": 0.459, "rev-vdW-DF2 with spin–orbit coupling": 0.432, "optB86b-vdW": 0.492, "LDA": 0.482, "HSE06": 1.283}, "valence_and_conduction_edges_against_the_vacuum_above_eV": {"r²SCAN+rVV10": [-6.724, -5.792], "rev-vdW-DF2": [-6.498, -6.039], "rev-vdW-DF2 with spin–orbit coupling": [-6.452, -6.02], "optB86b-vdW": [-6.459, -5.968], "LDA": [-6.5, -6.018], "HSE06": [-6.974, -5.691]}, "their_places": {"r²SCAN+rVV10": ["0.30 of the way from Γ to M, with 19% and 81% on the layers from the bottom", "Γ, with 48% and 52% on the layers from the bottom"], "rev-vdW-DF2 with spin–orbit coupling": ["Γ, with 1% and 99% on the layers from the bottom", "Γ, with 47% and 53% on the layers from the bottom"], "HSE06": ["0.30 of the way from Γ to M, with 40% and 60% on the layers from the bottom", "Γ, with 48% and 52% on the layers from the bottom"]}}, "bridge": {"sites": "midway between the hollows", "energy_over_the_first_hollow_meV_per_cell": {"r²SCAN+rVV10": 31.63, "LDA": 34.18, "HSE06-D3(BJ)": 42.14}, "spacing_A": {"r²SCAN+rVV10": 3.082, "LDA": 2.877}, "upward_force_left_on_the_upper_layer_eV_per_A_per_cell": {"HSE06-D3(BJ)": -0.107}}, "eclipsed": {"sites": "AcBbA AbBcA", "energy_over_the_first_hollow_meV_per_cell": {"r²SCAN+rVV10": 157.05, "optB86b-vdW": 165.07, "LDA": 155.34, "HSE06-D3(BJ)": 210.18}, "spacing_A": {"r²SCAN+rVV10": 3.689, "rev-vdW-DF2": 3.614, "optB86b-vdW": 3.609, "LDA": 3.54}, "upward_force_left_on_the_upper_layer_eV_per_A_per_cell": {"HSE06-D3(BJ)": -0.097}}}, "sliding_between_the_hollows": {"change_in_the_step_from_the_first_to_the_second_mV": {"r²SCAN+rVV10": 5.3, "rev-vdW-DF2": 28.7, "optB86b-vdW": 28.8, "LDA": 36.0, "HSE06-D3(BJ)": 0.1}, "half_the_change_in_polarisation_pC_per_m": {"r²SCAN+rVV10": 0.024, "rev-vdW-DF2": 0.127, "optB86b-vdW": 0.127, "LDA": 0.159, "HSE06-D3(BJ)": 0.0}, "methods_agree_on_that_change's_sign": "too small to tell in some", "barrier_from_the_lower_hollow_meV_per_cell": {"r²SCAN+rVV10": 31.63, "LDA": 34.18}, "barrier_from_the_lower_hollow_meV_per_A2": {"r²SCAN+rVV10": 2.252, "LDA": 2.489}, "largest_shear_stress_out_of_the_lower_hollow_MPa": {"r²SCAN+rVV10": 490.0, "optB86b-vdW": 510.0, "LDA": 549.0}}, "lone_wall_between_opposite_domains": {"model": "These are worked out from each method's sliding curve and the layer's stiffness, by the continuum Frenkel–Kontorova model of two flat sheets that share the strain, and not from a cell with a wall in it. A shear wall runs along the slip, and a tensile one across it. The width is the slip over its steepest gradient.", "layer's_C11_and_C12_N_per_m": {"r²SCAN+rVV10": [75.8, 30.2], "rev-vdW-DF2": [66.2, 25.6], "optB86b-vdW": [67.0, 26.5], "LDA": [71.7, 30.3]}, "shear_wall's_energy_eV_per_nm": {"r²SCAN+rVV10": 0.809, "rev-vdW-DF2": 0.771, "optB86b-vdW": 0.766, "LDA": 0.808}, "shear_wall's_width_nm": {"r²SCAN+rVV10": 2.92, "rev-vdW-DF2": 2.76, "optB86b-vdW": 2.73, "LDA": 2.62}, "tensile_wall's_energy_eV_per_nm": {"r²SCAN+rVV10": 1.475, "rev-vdW-DF2": 1.393, "optB86b-vdW": 1.394, "LDA": 1.504}, "tensile_wall's_width_nm": {"r²SCAN+rVV10": 5.33, "rev-vdW-DF2": 4.99, "optB86b-vdW": 4.97, "LDA": 4.87}}, "r²SCAN+rVV10_along_the_long_diagonal": {"shift_from_the_eclipsed_stacking_A": [0.0, 2.325, 2.907, 3.488], "energy_meV_per_cell": [157.05, 0.0, 13.82, 31.63], "spacing_A": [3.689, 2.953, 2.991, 3.082], "potential's_step_mV": [0.0, -2.7, 1.8, 0.0]}, "r²SCAN+rVV10_structure_in_the_first_hollow": {"cell_A": [[3.4881, -2.0138, 0.0], [3.4881, 2.0138, 0.0], [0.0, 0.0, 31.0]], "fractional_positions": {"Se": "0.0000 0.0000 0.2359; 0.3333 0.3333 0.3319; 0.0000 0.0000 0.4524; 0.3333 0.3333 0.5476; 0.6667 0.6667 0.6681; 0.3333 0.3333 0.7641", "In": "0.6667 0.6667 0.2780; 0.3333 0.3333 0.4126; 0.6667 0.6667 0.5874; 0.0000 0.0000 0.7220"}}, "notes_on_the_results": {"doubts": ["A layer's own planes slip into another stacking at these shifts from the eclipsed one, with these energies a cell over the first hollow: in r²SCAN+rVV10 at 1.2 Å (−27 meV); in rev-vdW-DF2 at 1.2 Å (−52 meV); in optB86b-vdW at 1.2 Å (−65 meV); in LDA at 1.1 Å (−63 meV). Holding its mean place shears it, which can set that off. Those points are left out below, and where one lies between the hollows no barrier, stress or wall is given. In the hollows the layers may keep their form only by symmetry."]}, "run_times": ["r²SCAN+rVV10 relaxation in VASP, 3 runs (5 atoms): 115 to 255 s each on 8 vCPUs (AMD EPYC, Intel Xeon).", "r²SCAN+rVV10 relaxation in VASP, 11 runs (5 to 10 atoms): 296 to 2,131 s each on 16 vCPUs (AMD EPYC, Intel Xeon).", "r²SCAN+rVV10 single point and bands in VASP (10 atoms): 407 s on 16 vCPUs (AMD EPYC).", "r²SCAN+rVV10 single points in VASP (10 atoms): 749 s on 16 vCPUs (AMD EPYC).", "rev-vdW-DF2 relaxation in VASP, 6 runs (5 to 10 atoms): 88 to 636 s each on 8 vCPUs (AMD EPYC, Intel Xeon).", "rev-vdW-DF2 relaxation in VASP, 4 runs (10 atoms): 427 to 1,858 s each on 16 vCPUs (AMD EPYC, Intel Xeon).", "rev-vdW-DF2 single point and bands in VASP (10 atoms): 207 s on 16 vCPUs (AMD EPYC).", "rev-vdW-DF2 single point and bands with spin–orbit coupling in VASP (10 atoms): 518 s on 32 vCPUs (AMD EPYC).", "rev-vdW-DF2 single points in VASP (10 atoms): 476 s on 8 vCPUs (AMD EPYC).", "optB86b-vdW relaxation in VASP, 6 runs (5 to 10 atoms): 81 to 476 s each on 8 vCPUs (AMD EPYC, Intel Xeon).", "optB86b-vdW relaxation in VASP, 4 runs (10 atoms): 328 to 8,707 s each on 16 vCPUs (AMD EPYC).", "optB86b-vdW single point and bands in VASP (10 atoms): 99 s on 16 vCPUs (AMD EPYC).", "optB86b-vdW single points in VASP (10 atoms): 465 s on 8 vCPUs (AMD EPYC).", "LDA relaxation in VASP, 6 runs (5 to 10 atoms): 32 to 323 s each on 8 vCPUs (AMD EPYC).", "LDA relaxation in VASP, 3 runs (10 atoms): 367 to 1,697 s each on 16 vCPUs (AMD EPYC, Intel Xeon).", "LDA single point and bands in VASP (10 atoms): 74 s on 16 vCPUs (AMD EPYC).", "LDA single points in VASP (10 atoms): 231 s on 8 vCPUs (AMD EPYC).", "HSE06-D3(BJ) single point in VASP, 3 runs (10 atoms): 897 to 1,881 s each on 32 vCPUs (AMD EPYC).", "r²SCAN+rVV10 single points with spin in VASP (10 atoms): 414 s on 16 vCPUs (AMD EPYC).", "r²SCAN+rVV10 single points of the layers, together and alone, in VASP (10 atoms): 213 s on 16 vCPUs (AMD EPYC)."]}